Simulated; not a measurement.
{"formula": "RbFePaO5", "space_group": "C2/c", "property": "refractive index and optical absorption", "method": {"name": "r²SCAN+U by independent particles, moved to HSE06's gap, without excitons, local fields, phonons or spin–orbit coupling", "program": "dft", "known_error": "We have no test on magnets, and in our tests on 54 other crystals with direct gaps over 1.2 eV, it missed the refractive index measured below the gap by 3% on average."}, "notes": ["Spin–orbit coupling, which is left out, may change the gap and this spectrum.", "HSE06 can hold up moments and open a false gap in a compound that is really a metal, as many with one d electron or a mixed valence are.", "The onsets share the error of HSE06's gap. In our tests on 44 magnetic insulators of 3d metals, HSE06 missed the measured gap, mostly an edge of absorption, by 0.7 eV on average, and was usually too wide.", "The remaining notes are on the crystal's structure and ground state.", "Few compounds of Pa have been made, so a missing competing phase is likelier than usual.", "The ground state's band edges weren't searched for again with spin–orbit coupling, so its gap with that may be too wide. The ground state's two gaps alone don't show whether spin–orbit coupling has inverted the bands.", "In our tests on oxides, the gap in r²SCAN with a U missed measured ones by 0.5 eV on average, and was about as often too wide as too narrow.", "With spin–orbit coupling a gap in r²SCAN+U is usually too narrow, unless the bands are inverted, so it needn't be nearer the real one than the gap without.", "r²SCAN+U can choose the wrong magnetic order, or give one to a crystal that really has none."], "caution": "Some of these results are doubtful; see the notes after them.", "values": {"refractive_index_at_long_wavelengths": 2.22, "electronic_permittivity": 4.91, "refractive_index_at_589_nm": 2.53, "refractive_index_at_589_nm_by_polarisation": {"at 7° from c": 2.03, "along b": 2.79, "nearly perpendicular to the bc plane": 2.82}, "birefringence_at_long_wavelengths": 0.343, "birefringence_at_589_nm": 0.793, "abbe_number": null, "onset_of_direct_absorption_at_1_per_μm_eV": 1.71, "onset_above_band_gap_eV": 0.06, "onset_of_direct_absorption_at_10_per_μm_eV": 1.95, "direct_absorption_at_589_nm_per_μm": 18, "efficiency_of_an_ideal_solar_cell_0.5_μm_thick_by_direct_absorption_percent": 27.3}, "structure": {"cell": {"a": 7.957, "b": 10.155, "c": 7.962, "beta": 121.21}, "sites": [["Rb", "4e", 0, 0.3362, 0.25], ["Fe", "4e", 0, 0.6924, 0.25], ["Pa", "4a", 0, 0, 0], ["O", "4e", 0, 0.0713, 0.25], ["O", "8f", 0.0894, 0.1958, 0.6364], ["O", "8f", 0.1998, 0.4231, 0.8674]], "relaxed_in": "r²SCAN+U (U = 2.5 eV on Fe)", "starting_structure": "a calculated one from the Alexandria database"}, "ground_state": {"method": "r²SCAN+U", "program": "dft", "energy_above_hull_meV_per_atom": 162, "magnetic_order": "antiferromagnetic"}, "notes_on_the_results": {"notes": ["Every transition is moved up by 1.16 eV, which makes the least direct gap 1.69 eV, as in HSE06. The band gap in HSE06 is 1.65 eV, and without phonons nothing is absorbed between the two.", "The transition across r²SCAN+U's least direct gap is weak: its Kane energy 2|p|²/m is 0.10 eV, as a mean over polarisations. No transition at that point up to 3.0 eV higher has a mean Kane energy of 1 eV.", "Some polarisation reaches 1 per μm at 1.69 eV, and at 2.02 eV all of them do, a spread of 0.33 eV. The first polarisation lies at 10° from a and the last perpendicular to the ab plane, 82° apart.", "Up to 9 eV, the mean ε₂, smoothed by 0.1 eV, has 6 peaks, of which the lowest in energy and the most prominent are 4.0 at 2.3 eV, 2.2 at 3.1 eV, 3.4 at 5.1 eV and 2.9 at 8.6 eV.", "Light of 589 nm lies above the direct gap, so the index there is the real part of a complex one, which we haven't tested and which can change fast with the wavelength. The mean index doesn't rise from 656 nm to 486, where it is 2.83 and 1.79, so it has no Abbe number.", "Sunlight (AM1.5G) offers 23.9 mA/cm² above the band gap of 1.65 eV, of which a film 500 nm thick on a mirror, with no reflection at its front, absorbs 21.9. With only the radiative loss of a perfect absorber with that gap, a film's efficiency would be 27.3%. That is as uncertain as the absorption near the edge.", "The shift exceeds the gap that it corrects, so the strength of the absorption near the edge is uncertain. Where that absorption is strong, the index is uncertain too, even at long wavelengths. In a magnet one shift for all transitions is crude, and those within an ion's own shell, which colour many such crystals, are missing. With Pa, spin–orbit coupling could lower the edge by anything from almost nothing to about 1.2 eV, and no value from this spectrum is corrected for that. If p, d or f levels of Pa form a band edge, spin–orbit coupling mixes them, which can brighten a weak or forbidden transition, though not one that parity forbids, and can shrink the spread between polarisations. r²SCAN+U misplaces the f levels of Pa, so the transitions from or to them are unreliable."]}, "run_times": {"this_property": ["HSE06 single point with band energies (32 atoms, 20 k-points, bands at 6 k-points, spin-polarised): 13 min on 32 vCPUs (Intel Xeon).", "r²SCAN+U single point with independent-particle optics, 2 runs (32 atoms, 72 k-points, spin-polarised): 57 s (1 k-point for the optics, 111 empty bands) and 29 min (178 empty bands, k·p interpolation between the k-points) on 16 vCPUs (AMD EPYC).", "Together these used 15 vCPU-hours."]}}